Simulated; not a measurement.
{"formula": "CrTiS4", "space_group": "C2/m", "property": "magnetocrystalline anisotropy and orbital moments", "method": {"name": "r²SCAN with spin–orbit coupling, in the projected form, by second variation, summed by tetrahedra", "program": "dft", "known_error": "On 20 ferromagnetic metals in our tests, given their measured structures and orders, it had the measured easy direction for 16 and the anisotropy constant within a factor of two for 10, but another order can reverse its sign. r²SCAN has no unique form for spins that can tilt. On 60 random magnets with small cells, in the DFT code but with smearing, older PAW data and coarser k-meshes, the spin–orbit part in its multicollinear form, which we trust less, differed from the projected form's by a median of 21%, and had the other sign for 6. In the projected form, second variation came within 10% of self-consistent runs for 56 of the 58 of those that had both."}, "notes": ["The anisotropy field is 2K/M, the magnetic hardness is √(K/μ₀M²), and the bound on the energy product is for a coercivity as large as that field.", "The anisotropy is for 0 K, and includes the dipolar energy. We haven't tested the orbital moments against measurements.", "An element's sites are numbered as they come in the structure.", "The remaining notes are on the crystal's structure and ground state.", "Without a U, r²SCAN+rVV10 can turn an insulating sulfide or selenide with moments into a metal, as r²SCAN did GaV₄S₈ in our tests, though most such metals had no gap in HSE06 either.", "r²SCAN+rVV10 can give a metal moments that are too large, or that the real one lacks, and can choose the wrong order."], "values": {"anisotropy_constant_MJ_per_m3": 0.088, "anisotropy_energy_meV_per_magnetic_atom": 0.06, "easy_axis": "[0.72 0 1]", "hard_axis": "[−0.11 0 1]", "direction_is_clear_of_the_k_point_error": true, "anisotropy_field_T": 0.94, "magnetic_hardness_parameter": 1.41, "bound_on_the_energy_product_kJ_per_m3": 11, "spin_magnetisation_T": 0.24, "orbital_moments_μB": {"spins along [0.72 0 1]": {"Cr": -0.024, "S2": 0.001}, "spins along b": {"Cr": -0.018, "S2": 0.004}}}, "structure": {"cell": {"a": 12.644, "b": 3.39, "c": 5.726, "beta": 117.01}, "sites": [["Cr", "2a", 0, 0, 0], ["Ti", "2d", 0, 0.5, 0.5], ["S", "4i", 0.1257, 0, 0.4578], ["S", "4i", 0.3772, 0, 0.0357]], "relaxed_in": "r²SCAN+rVV10", "starting_structure": "a calculated one from the Open Quantum Materials Database"}, "ground_state": {"method": "r²SCAN+rVV10", "program": "dft", "energy_above_hull_meV_per_atom": 80, "magnetic_order": "ferromagnetic"}, "notes_on_the_results": {"notes": ["Spin–orbit coupling is added to the collinear state by second variation. In r²SCAN the spin moments within atomic spheres are Cr 2.40, Ti 0.07, S1 −0.10, S2 −0.12 μB.", "The easiest direction is [0.72 0 1]. Spins along b cost 0.060 meV per magnetic atom more, and along [−0.11 0 1], the hardest, 0.118. The barrier between the first two is K = 0.088 MJ/m³, to within about 0.006 from the k-points and how they are summed.", "In meV per magnetic atom, the energy along b less that along [0.72 0 1] is made of +0.076 from spin–orbit coupling in second variation with smearing, +0.008 from removing the smearing and −0.024 from the dipolar fields between the atoms (without a sample's shape). Half the change in each element's spin–orbit energy is Cr +0.087, Ti −0.006, S −0.006. That splits what two elements cause together equally between them, and would add up to the first part if second order were exact.", "Orbital moments are means over a site's atoms, projected on orthogonalised (Löwdin) atomic orbitals, in second variation, and positive where parallel to the atom's spin.", "The dipolar part is summed over the spin density of the run without spin–orbit coupling. It leaves out each atom's field on itself, taking an atom to be all the points that lie nearest to it. With touching spheres as the atoms, it would be −0.023 meV per magnetic atom, in place of −0.024.", "In its projected form, r²SCAN sees the spin density only along the direction that is being tested, so a tilt of the spins away from that direction has no exchange field.", "The finest k-mesh has 3,072 points. The directions' energies are summed on it by tetrahedra, which have no smearing but converge more slowly with the k-mesh. The density, the spin and orbital moments and the elements' shares have a Gaussian smearing of 0.1 eV. The PAW data and the cutoff, of 528 eV, are the defaults of the DFT code."]}, "run_times": {"this_property": ["r²SCAN single point (6 atoms, 384 k-points, spin-polarised): 30 s on 4 vCPUs (Intel Xeon).", "NumPy and SciPy, dipolar sum over the spin density: 4 s on 4 vCPUs (Intel Xeon).", "r²SCAN single point with force-theorem magnetic anisotropy, continued from the converged state, 2 runs (6 atoms, 384 k-points, spin-polarised): 57 s and 3.1 min (3,072-point k-mesh for the non-self-consistent bands) on 4 vCPUs (Intel Xeon).", "Together these used 18 vCPU-minutes."]}}